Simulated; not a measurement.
{"formula": "In", "space_group": "I4/mmm", "property": "the elastic constants, and the bulk, shear and Young's moduli", "method": {"name": "small strains, starting from the crystal as relaxed in rev-vdW-DF2", "program": "VASP 6.6.1", "run_in": "rev-vdW-DF2", "as_run": ["VASP strained the relaxed crystal, in rev-vdW-DF2."], "in_general": "The cell is strained slightly along each independent direction, its atoms are relaxed, and the elastic constants are read from the stresses, in the ground state's own method and magnetic order. The moduli are Hill's means for a dense polycrystal at 0 K. They say how a perfect crystal gives at first, and nothing of when it yields or breaks. Our DFT code, VASP or ABINIT gives the forces and stresses, and our own scripts fit the constants to them. Outside our DFT code they also relax the atoms, and they correct VASP's stress for its cutoff."}, "notes": ["VASP strained the relaxed crystal, in rev-vdW-DF2."], "caution": "Some of these results are doubtful; see the notes after them.", "values": {"bulk_modulus_in_GPa": 38, "shear_modulus_in_GPa": 7, "Young's_modulus_in_GPa": 20}, "structure": {"cell": {"a": 3.201, "c": 5.231}, "sites": [["In", "2a", 0, 0, 0]], "relaxed_in": "rev-vdW-DF2", "starting_structure": "a measured one from the Crystallography Open Database"}, "notes_on_the_results": {"notes": ["Elastic constants in GPa (atoms relaxed under strains of about 2%, x along a and y in the plane of a and b): C₁₁ = 63.2, C₁₂ = 22.5, C₁₃ = 31.9, C₃₃ = 43.2, C₄₄ = 4.4, C₆₆ = 4.8.", "A polycrystal, by Hill's mean: bulk modulus 37.7 GPa, shear modulus 7.1 GPa, Young's modulus 19.9 GPa, Poisson's ratio 0.41. The crystal is so anisotropic that the mean is only a rough guide, since Reuss's and Voigt's bounds put the shear modulus between 5.9 and 8.3 GPa."]}, "run_times": {"this_calculation": ["The learned potential PET-OMat, finite-difference Hessian to precondition DFT's relaxation, 4 runs (1 atom): 1 s each on 4 vCPUs (AMD EPYC), summing to 4 s.", "VASP, rev-vdW-DF2 relaxation in a fixed cell for the elastic constants, 4 runs (1 atom, 25×25×25 k-mesh, 1 step): 70 s to 2.5 min each on 16 vCPUs (AMD EPYC), summing to 7.5 min.", "Together these used 2.0 vCPU-hours."]}}